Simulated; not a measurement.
{"formula": "K2Sc2PuS6", "space_group": "C2/m", "property": "magnetic ordering temperature, exchange couplings and magnons", "method": {"name": "r²SCAN+rVV10 fit to collinear orders' energies, with a classical Monte Carlo", "program": "The DFT code and UppASD 6.0.2", "known_error": "Our tests had too few crystals with such spins to give its error."}, "notes": ["These values belong to the calculated collinear order, which may well not be the real one, and another order would have others.", "The couplings are from the energies of collinear orders, with the relaxed crystal held. 10 runs were made, in cells of up to 22 atoms. The k-meshes have 30 to 45 points. The order's distortion, which is averaged out of the structure, is left out of these runs too. It lowers the calculated order, so the model can understate that order's stability and its ordering temperature.", "The Curie–Weiss temperature is much rougher than an ordering temperature, and can have the wrong sign where couplings compete.", "With the same couplings, quantum spins S would have mean-field and Curie–Weiss temperatures (S + 1)/S times as large as these classical ones.", "The remaining notes are on the crystal's structure and ground state.", "A partly filled 5f shell has several states in r²SCAN, and a calculation can end in one that is up to 0.1 eV per atom above the lowest, with another gap and another ranking of the magnetic orders.", "r²SCAN puts the filled 5f levels of plutonium too high and the empty ones too low, so the real gap may be much wider than r²SCAN's.", "r²SCAN+rVV10 can choose the wrong magnetic order, or give one to a crystal that really has none."], "caution": "Some of these results are doubtful; see the notes after them.", "values": {"curie_temperature_K": null}, "structure": {"cell": {"a": 6.597, "b": 11.556, "c": 7.71, "beta": 106.75}, "sites": [["K", "4g", 0, 0.1657, 0], ["Sc", "4h", 0, 0.3331, 0.5], ["Pu", "2c", 0, 0, 0.5], ["S", "4i", 0.2778, 0, 0.3068], ["S", "8j", 0.2336, 0.1718, 0.6923]], "relaxed_in": "r²SCAN+rVV10", "starting_structure": "a calculated one from the Alexandria database"}, "ground_state": {"method": "r²SCAN+rVV10", "program": "dft", "energy_above_hull_meV_per_atom": 20, "magnetic_order": "ferromagnetic", "kind_of_order_is_decided_in_this_method": false}, "notes_on_the_results": {"notes": ["Because of the f moments of Pu, none of the figures below is given as a value.", "They are fitted to E = −Σ J e·e over pairs of unit vectors, so a positive J favours parallel spins. There are 4 couplings, out to 8.6 Å, which take in those of longer bonds. The fit misses the energies by 0.01 meV per spin, where those energies span 6.4 meV per spin. The spins are Pu 4.0 μB, by the orders' net moments. Spin–orbit coupling is left out, and the functional describes the f moments of Pu badly, so what follows may be far from the truth. One of the orders lies 6.2 meV per spin below the calculated order.", "The chief couplings in meV, each with the first atom's number of such neighbours: Pu–Pu −1.52 (2 at 6.60 Å), +0.03 (4 at 6.65 Å), +1.61 (2 at 7.71 Å), −1.61 (2 at 8.58 Å).", "All of one atom's couplings add up to: Pu −2.90 meV.", "Cooled in UppASD, the model ends in a spiral or canted state, 6.2 meV per spin below this order. In that state the Pu–Pu pairs at 6.60 Å that are parallel in this order have a mean cosine of −1.00, and the Pu–Pu pairs at 8.58 Å that are parallel in this order have a mean cosine of −1.00.", "In a classical Monte Carlo (UppASD) the cooled state orders at 17 K, against 37 K in mean field. That state isn't the collinear order that was calculated. In one direction its order has next to no stiffness, since its layers or chains are hardly coupled or since couplings cancel, and a lone layer or chain of such spins never quite orders. So the Monte Carlo's figure is only an estimate: the temperature at which the order spreads across the finite sample that was simulated, or across one of its layers. Whether and where the real crystal orders would depend on its anisotropy and on quantum fluctuations, which are left out. The Curie–Weiss temperature is −11 K for these classical spins.", "The remaining notes are on the crystal's structure and ground state.", "The ground state's moments on plutonium are the spins alone, without the orbital moments that spin–orbit coupling brings. The real moments on plutonium, and their order, may be quite different, or they may vanish.", "The magnetic order is undecided, since the lowest states are too close to rank with confidence.", "The gap depends on the order: in r²SCAN+rVV10 and on the same k-points, another state, with opposed spins and no net moment, has a gap that is 0.16 eV wider.", "A distortion to a lower symmetry strains the crystal by up to 0.5% and shifts atoms by up to 0.01 Å, which is averaged out in the structure that is given."]}, "run_times": {"this_property": ["r²SCAN+rVV10 single point, 10 runs (22 atoms, spin-polarised): from 50 s (30 k-points) to 9.4 min (45 k-points) on 16 vCPUs (Intel Xeon), summing to 32 min.", "UppASD, classical Heisenberg Monte Carlo temperature scan with the model's ground state (2 spins and 10 couplings per cell, supercells of some thousands of spins): 2.1 min on 16 vCPUs (Intel Xeon).", "Together these used 9.2 vCPU-hours."]}}